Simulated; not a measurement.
{"formula": "TaRu6Ga5", "space_group": "Cmmm", "property": "orbital make-up of the electronic states", "method": {"name": "r²SCAN, with Löwdin's projections of the states", "program": "our DFT code", "known_error": "In our tests on 61 crystals, our DFT code and VASP agreed within 0.05 eV on a centre and 1 point on a share nine times in ten, but another choice of orbitals often changes a share by 10 to 60% of itself, and typically moves a centre by 0.1 eV, or by 0.3 for an early metal's d and 0.7 for a metal's p."}, "notes": ["Our DFT code projects the states on free atoms' orbitals, made orthogonal by Löwdin's method, and our own script averages over energy, so counts and shares are approximate.", "A shell's centre is the mean energy of the middle 80% of its filled states, over all its element's atoms, and its marks are the means around their 10% and 90% points. Its count includes its share of the bonds, so a formally empty shell has one too.", "Energies are from the Fermi level, and states are counted down to −12 eV, or −17 for Ta 5d, Ga 4s and Ga 4p. A shell may have gaps between its marks, so its centre is a mean and needn't be a level. Weight in a distant band can pull a mark far out, and the centre too.", "Densities of states are of both spins, and are converged to about 5%, except beside narrow peaks and in dips. Those at the Fermi level are averaged over about 0.1 eV, so beside a steep edge they take in its tail.", "The rest of the states lies in shells that aren't named, such as most elements' outer s, or in no orbital, as between the atoms. Most metals' empty p shells aren't projected on, so their neighbours' counts and shares take in part of that weight.", "These states are calculated without spin–orbit coupling, which would split Ta 5d."], "values": {"filled_shells": {"Ta 5d": {"electrons_per_atom": 3.6, "centre_eV": -3.25, "lower_mark_eV": -5.8, "upper_mark_eV": -1.5}, "Ru 4d": {"electrons_per_atom": 7.4, "centre_eV": -2.22, "lower_mark_eV": -4.9, "upper_mark_eV": -0.5}, "Ga 4s": {"electrons_per_atom": 1.0, "centre_eV": -7.47, "lower_mark_eV": -9.4, "upper_mark_eV": -4.2}, "Ga 4p": {"electrons_per_atom": 2.1, "centre_eV": -3.85, "lower_mark_eV": -7.6, "upper_mark_eV": -1.2}}, "states_at_the_fermi_level_per_eV_per_atom": 0.66, "mean_states_per_eV_per_atom_in_ranges_from_the_fermi_level": {"−1.5 to 0 eV": 1.05, "−0.3 to 0 eV": 0.83, "0 to 0.3 eV": 0.41, "0 to 1.5 eV": 0.23}, "shares_at_the_fermi_level_percent": {"Ru 4d": 85, "Ga 4p": 8, "Ta 5d": 3, "Ga 4s": 1, "the rest": 4}, "states_at_the_fermi_level_per_eV_per_atom_of_its_element": {"Ta 5d": 0.2, "Ru 4d": 1.11, "Ga 4s": 0.015, "Ga 4p": 0.12}}, "structure": {"cell": {"a": 4.285, "b": 12.778, "c": 6.059}, "sites": [["Ta", "2a", 0, 0, 0], ["Ru", "4l", 0, 0.5, 0.2579], ["Ru", "8n", 0, 0.1701, 0.2517], ["Ga", "2d", 0, 0, 0.5], ["Ga", "4i", 0, 0.3364, 0], ["Ga", "4j", 0, 0.335, 0.5]], "relaxed_in": "r²SCAN", "starting_structure": "a calculated one from the Alexandria database"}, "ground_state": {"method": "r²SCAN", "program": "our DFT code", "energy_above_hull_meV_per_atom": 0, "magnetic_order": "none"}, "notes_on_the_results": {"notes": ["Within 1.5 eV of the Fermi level the density of states, per eV and atom and averaged over about 0.1 eV, is highest (1.24) at −0.90 eV. Within 1.5 eV of the Fermi level it is lowest (0.13) at +1.20 eV."]}, "run_times": {"this_property": ["Our DFT code, r²SCAN single point with density of states (12 atoms, 486 k-points, 2,816-point k-mesh for the density of states): 46 s on 16 vCPUs (AMD EPYC)."]}}